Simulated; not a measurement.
{"formula": "Ca2NpTaN5", "space_group": "Cmc2_1", "property": "relaxed structure and formation energy", "method": {"name": "r²SCAN", "program": "dft", "known_error": "On compounds of Pa to Cm in our tests, with or without rVV10, it missed over 50 measured formation enthalpies by 0.07 to 0.08 eV per atom and 147 volumes by 2.2% on average."}, "notes": ["A learned potential took the relaxation's first steps, and DFT finished it. No distortion of lower symmetry was looked for, except any that an order of spins or orbitals brings, so the crystal may be unstable against one.", "The values with spin–orbit coupling rest on a further run, with no atom moved and the spins started along c. All the others leave it out. With Pa to Cm we haven't tested the coupling's effect on the formation energy against measurement, and it can differ much between functionals and between programs.", "The hull is built from a list of measured and predicted phases of these elements, in the same method. Most of those were relaxed by a learned potential and then loosely by DFT, which in a few left the potential's cell as it was.", "In our tests the cohesive energies of 22 transition metals missed by 0.4 eV per atom on average, and a compound carries its elements' errors in proportion.", "In our tests the cohesive energies of Th to Cm missed by up to 1 eV per atom.", "A label such as Ca1 counts that element's sites, in the structure's order.", "The formation energy is relative to fcc Ca, α-Np, bcc Ta and N₂ molecules.", "Our list of phases has no other structure of this formula, so none was compared.", "A partly filled 5f shell has several states in r²SCAN, and a calculation can end in one that is up to 0.1 eV per atom above the lowest, with another gap and another ranking of the magnetic orders.", "The moments on neptunium are the spins alone, without the orbital moment, which opposes the spin and is usually as large or larger. The real moments on neptunium, and their order, may be quite different, or they may vanish.", "Neptunium has no stable isotope, so this crystal is radioactive.", "With spin–orbit coupling a gap in r²SCAN is usually too narrow, so it needn't be nearer the real one than the gap without.", "r²SCAN can choose the wrong magnetic order, or give one to a crystal that really has none."], "caution": "Some of these results are doubtful; see the notes after them.", "structure": {"cell": {"a": 3.45, "b": 13.41, "c": 11.273}, "sites": [["Ca", "4a", 0, 0.082, 0], ["Ca", "4a", 0, 0.1466, 0.3703], ["Np", "4a", 0, 0.2246, 0.6404], ["Ta", "4a", 0, 0.4758, 0.2249], ["N", "4a", 0, 0.0599, 0.6446], ["N", "4a", 0, 0.2672, 0.0209], ["N", "4a", 0, 0.3004, 0.2498], ["N", "4a", 0, 0.383, 0.6692], ["N", "4a", 0, 0.4962, 0.8874]], "relaxed_in": "r²SCAN", "before_relaxation": {"source": "a calculated one from the Alexandria database", "space_group": "Cmc2_1", "cell": {"a": 3.47, "b": 13.437, "c": 11.404}, "sites": [["Ca", "4a", 0, 0.081, 0], ["Ca", "4a", 0, 0.1475, 0.3687], ["Np", "4a", 0, 0.225, 0.6388], ["Ta", "4a", 0, 0.4747, 0.2247], ["N", "4a", 0, 0.0602, 0.6439], ["N", "4a", 0, 0.2667, 0.0203], ["N", "4a", 0, 0.3001, 0.2472], ["N", "4a", 0, 0.383, 0.6688], ["N", "4a", 0, 0.4964, 0.8869]]}}, "values": {"formation_energy_eV_per_atom": -1.363, "energy_above_hull_meV_per_atom": 58, "cohesive_energy_eV_per_atom": 5.85, "band_gap_eV": 1.56, "gap_is_direct": true, "least_direct_gap_eV": 1.56, "density_g_per_cm3": 7.24, "volume_Å3_per_atom": 14.49, "magnetic_order": "antiferromagnetic", "kind_of_order_is_decided_in_this_method": true, "net_moment_μB_per_formula_unit": 0.0, "formation_energy_with_spin_orbit_eV_per_atom": -1.388, "band_gap_with_spin_orbit_eV": 1.19, "dimensions_of_bonding": 3, "is_polar": true, "nearest_neighbours_Å": {"Ta–N": 1.87, "Np–N": 2.15, "Ca–N": 2.43}, "neighbours": {"Ca1": "6 N at 2.43 to 2.61 Å", "Ca2": "7 N at 2.47 to 2.88 Å [1 more N at 3.30 Å]", "Np": "6 N (3 at 2.15, 2 at 2.19 and 1 at 2.21 Å), 1 Ca at 3.22 Å, 2 Ta at 3.33 Å and 2 Np at 3.45 Å [NpN₆ octahedron, angles 74 to 107°]", "Ta": "5 N (4 at 1.87 to 2.01 and 1 at 2.37 Å), 4 Ca (2 at 3.30 and 2 at 3.38 Å), 2 Np at 3.33 Å and 2 Ta at 3.45 Å [TaN₅ trigonal bipyramid]", "N1": "2 Ta at 2.01 Å (119° apart), 1 Np at 2.21 Å and 1 Ca at 2.51 Å", "N2": "2 Np at 2.19 Å (104° apart) and 3 Ca (1 at 2.49 and 2 at 2.68 Å)", "N3": "2 Np at 2.15 Å (107° apart), 1 Ta at 2.37 Å and 1 Ca at 2.47 Å", "N4": "1 Ta at 2.00 Å, 1 Np at 2.15 Å and 4 Ca (2 at 2.61 and 2 at 2.88 Å)", "N5": "1 Ta at 1.87 Å and 4 Ca (2 at 2.43 and 2 at 2.58 Å)"}, "shortest_distances_of_other_pairs_Å": {"Ca–Ca": 3.4}, "lowest_mixture_of_other_formulas": [{"formula": "Ca2TaN3", "space_group": "Cmc2_1", "share_of_atoms": 0.667, "formation_energy_eV_per_atom": -1.48, "structure_is_by_analogy": true}, {"formula": "Np16N25", "space_group": "R3", "share_of_atoms": 0.285, "formation_energy_eV_per_atom": -1.52, "structure_is_by_analogy": true}, {"formula": "N2", "space_group": "Pa-3", "share_of_atoms": 0.049, "formation_energy_eV_per_atom": -0.016, "structure_is_from": "the Materials Project"}], "energy_above_that_mixture_meV_per_atom": 58}, "notes_on_the_results": {"notes": ["Through its 6 N, Ca1 shares edges with 4 Ca, 2 Np and 2 Ta, and corners with 6 Ca (Ca–N–Ca 112 to 175°), 1 Np and 2 Ta. Through its 7 N, Ca2 shares faces with 2 Ca, edges with 2 Ca, 3 Np and 2 Ta, and corners with 6 Ca, 2 Np and 1 Ta. Through its 6 N, Np shares edges with 5 Ca, 2 Np and 2 Ta, and corners with 3 Ca and 1 Ta. Through its 5 N, Ta shares edges with 4 Ca and 2 Np, and corners with 3 Ca, 1 Np and 2 Ta (Ta–N–Ta 119°).", "Its gap is called direct or indirect in the zone of the magnetic cell, which is twice as large as the crystal's primitive cell and folds its bands. r²SCAN puts the filled 5f levels of neptunium too high and the empty ones too low, so the real gap may be much wider than r²SCAN's.", "Its band edges weren't searched for again with spin–orbit coupling, so its gap with that may be too wide."]}, "run_times": {"relaxation_and_ground_state": ["The learned potential PET-OMat, first guess at the structure, which DFT may not use (18 atoms): 10 s on 4 vCPUs (AMD EPYC).", "r²SCAN single point, 9 runs: from 17 s (18 atoms, 24 k-points, light settings) to 2.2 min (18 atoms, 96 k-points, spin-polarised, light settings) on 4 vCPUs (Intel Xeon), summing to 11 min.", "r²SCAN single point, 13 runs (spin-polarised): from 24 s (36 atoms, 24 k-points, light settings) to 3.0 min (72 atoms, 24 k-points, light settings) on 16 vCPUs, summing to 14 min.", "r²SCAN single point (72 atoms, 24 k-points, spin-polarised, light settings): 7.4 min on 32 vCPUs (Intel Xeon).", "r²SCAN relaxation (18 atoms, 48 k-points, spin-polarised, 11 steps): 3.3 min on 16 vCPUs (Intel Xeon).", "r²SCAN single point with band energies, 3 runs (36 atoms, spin-polarised): from 61 s (12 k-points, bands at 15 k-points) to 4.4 min (96 k-points, bands at 22 k-points) on 16 vCPUs (Intel Xeon), summing to 9.7 min.", "r²SCAN+SOC single point with band energies (36 atoms, 12 k-points, bands at 15 k-points): 6.3 min on 16 vCPUs (Intel Xeon).", "Together these used 14 vCPU-hours."]}}